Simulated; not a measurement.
{"formula": "Hf3TiN4", "space_group": "R-3m", "property": "plasma frequency and Fermi velocity", "method": {"name": "r²SCAN", "program": "The DFT code and BoltzTraP2 26.3.1", "known_error": "In our tests on 28 metals, its plasma frequencies missed the measured ones by 13% in the median and were mostly too high, most of all in the magnets Fe and FeSn, at 1.7 and 2.6 times the measured."}, "notes": ["BoltzTraP2 interpolated the bands from 16779 irreducible k-points. The sums over the Fermi surface are at 300 K, without spin–orbit coupling. The plasma frequency is Drude's, unscreened. All electrons are taken to have one mean free path λ, which isn't calculated. Correlations that make electrons heavier are left out."], "structure": {"cell": {"a": 3.161, "c": 30.784}, "sites": [["Hf", "3a", 0, 0, 0], ["Hf", "6c", 0, 0, 0.2471], ["Ti", "3b", 0, 0, 0.5], ["N", "6c", 0, 0, 0.1274], ["N", "6c", 0, 0, 0.3764]], "relaxed_in": "r²SCAN", "starting_structure": "a calculated one from the Alexandria database"}, "values": {"plasma_frequency_eV": 7.0, "rms_fermi_velocity_1e5_m_per_s": 8.03, "resistivity_times_mean_free_path_1e-16_ohm_m2": 8.46, "lowest_plasma_frequency_eV": 6.59, "highest_plasma_frequency_eV": 7.19, "resistivity_times_mean_free_path_along_best_axis_1e-16_ohm_m2": 7.94, "resistivity_times_mean_free_path_along_worst_axis_1e-16_ohm_m2": 9.77}, "ground_state": {"method": "r²SCAN", "program": "dft", "energy_above_hull_meV_per_atom": 43, "magnetic_order": "none"}, "notes_on_the_results": {"notes": ["The plasma frequency is 7.19 eV in the ab plane and 6.59 along c, with a root mean square of 7.00.", "The resistivity times λ is 7.94 × 10⁻¹⁶ Ω m² in the ab plane and 9.77 along c, with a harmonic mean of 8.46."]}, "run_times": {"this_property": ["r²SCAN single point with band energies (8 atoms, 675 k-points, bands at 111 k-points): 13 s on 4 vCPUs (AMD EPYC).", "r²SCAN single point with band energies, 19 runs (8 atoms, 675 k-points): from 7 s (bands at 320 k-points) to 25 s (bands at 2,098 k-points) on 16 vCPUs (AMD EPYC), summing to 4.9 min.", "BoltzTraP2, band interpolation and Boltzmann transport, 4 runs (8 atoms, 6 bands): from 16 s (625 irreducible k-points) to 29 s (1,909 irreducible k-points) on 4 vCPUs (AMD EPYC), summing to 83 s.", "BoltzTraP2, band interpolation and Boltzmann transport, 2 runs (8 atoms, 6 bands): 2.2 min (5,753 irreducible k-points) and 18 min (16,779 irreducible k-points) on 32 vCPUs.", "Together these used 12 vCPU-hours."]}}